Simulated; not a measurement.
{"formula": "Y2GaTe", "space_group": "Cmcm", "property": "surface energy and work function", "of": {"face": "(1 0 1)", "termination": "Y2GaTe, with Y2GaTe at 1.50 Å beneath it as cut"}, "method": {"name": "r²SCAN+rVV10 on a slab", "program": "dft", "known_error": "In our r²SCAN tests, work functions were 0.2 eV too low on average and up to 0.7 (37 faces of 16 crystals), and five elements' mean surface energies within 21% of measurement; compounds' are untested."}, "notes": ["The surface stress is rough: in our test on one face of a metal, it went from 0.8 to 1.9 N/m with the mesh and the thickness.", "The cut breaks 8.6 Y–Ga (3.06 to 3.15 Å), 5.7 Y–Te (3.08 Å), 1.4 Ga–Ga (2.69 Å) and 1.4 Y–Y (3.52 Å) bonds per nm², for the two new faces together.", "The slab is bare and stoichiometric. A learned potential (PET-OMat) chose its cut and starting positions, from which r²SCAN+rVV10 relaxed it. A reconstruction may have been missed, and no other thickness was tried.", "The values leave out spin–orbit coupling."], "caution": "Some of these results are doubtful; see the notes after them.", "values": {"surface_energy_J_per_m2": 0.95, "work_function_eV": 3.47, "tensile_surface_stress_averaged_over_directions_N_per_m": 1.2, "outer_atoms_move_out_from_slab_middle_A": {"Ga": -0.14, "Y": -0.16, "Te": 0.29}}, "structure": {"cell": {"a": 4.343, "b": 23.221, "c": 4.157}, "sites": [["Y", "4c", 0, 0.0613, 0.25], ["Y", "4c", 0, 0.334, 0.25], ["Ga", "4c", 0, 0.4632, 0.25], ["Te", "4c", 0, 0.1941, 0.25]], "relaxed_in": "r²SCAN+rVV10", "starting_structure": "a calculated one from the Alexandria database", "slab": {"atoms": 56, "thickness_A": 10.5, "surface_cell": {"a": 6.01, "b": 23.22, "gamma": 90.0}}}, "ground_state": {"method": "r²SCAN+rVV10", "program": "dft", "energy_above_hull_meV_per_atom": 3, "magnetic_order": "ferromagnetic", "kind_of_order_is_decided_in_this_method": false}, "notes_on_the_results": {"notes": ["The slab loses the crystal's weak moments, of up to 0.04 μB, so its energy is counted from the crystal without them. A run can lose moments even where they would lower its energy, so a slab with moments may be lower.", "The remaining notes are on the crystal's structure and ground state.", "DFT often gives a metal weak moments that the real one lacks, so this one's may not be real."]}, "run_times": {"this_property": ["The learned potential PET-OMat, first guess at the structure, which DFT may not use (8 atoms): 8 s on 4 vCPUs (AMD EPYC).", "The learned potential PET-OMat, screening and relaxations of candidate slabs, 3 runs (at most 96 atoms): from 24 s (1 face) to 2.5 min (15 faces) on 16 vCPUs (AMD EPYC), summing to 3.5 min.", "r²SCAN+rVV10 relaxation in a fixed cell, 5 runs (spin-polarised, cell with vacuum): from 16 s (8 atoms, 81 k-points, 4 steps) to 11 min (56 atoms, 12 k-points, 4 steps) on 16 vCPUs, summing to 30 min.", "r²SCAN+rVV10 single point, 2 runs (8 atoms, spin-polarised): 54 s (169 k-points, cell with vacuum) and 5.2 min (1,014 k-points) on 4 vCPUs.", "r²SCAN+rVV10 single point (8 atoms, 1,014 k-points, spin-polarised): 5 s on one H100 GPU.", "r²SCAN+rVV10 single point, 8 runs: from 61 s (8 atoms, 1,188 k-points) to 7.7 min (8 atoms, 1,188 k-points, spin-polarised) on 16 vCPUs (Intel Xeon), summing to 25 min.", "Together these used 16 vCPU-hours and 5 s of an H100.", "These runs were for 3 cuts of its faces together."]}}